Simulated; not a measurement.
{"formula": "BaSb2F12", "space_group": "P-1", "property": "relaxed structure and formation energy", "method": {"name": "r²SCAN+rVV10", "program": "dft", "known_error": "On layered crystals in our tests, it missed measured formation enthalpies by 0.08 eV per atom and volumes by 1.9% on average; but in 131 F-rich crystals, r²SCAN+rVV10, mostly without a U, made every volume smaller than the measured one, by 6% on average. Its competing phases and elements may have used any of our builds. Put on one zero, their energies agreed within 0.13 meV per atom in nine of ten, but about one magnetic run in fifty ended in another state."}, "notes": ["DFT took every step of the relaxation. No distortion of lower symmetry was looked for, except any that an order of spins or orbitals brings, so the crystal may be unstable against one.", "The values with spin–orbit coupling rest on a further run, with no atom moved. All the others leave it out.", "The hull is built from a list of measured and predicted phases of these elements, in the same method. Most of those were relaxed by a learned potential and then loosely by DFT, which in a few left the potential's cell as it was.", "A label such as F1 counts that element's sites, in the structure's order.", "The formation energy is relative to bcc Ba, rhombohedral Sb and F₂ molecules.", "The gap of a halide in r²SCAN+rVV10 is typically 25 to 35% too narrow, by our tests."], "structure": {"cell": {"a": 4.916, "b": 4.924, "c": 8.864, "alpha": 101.96, "beta": 91.98, "gamma": 96.94}, "sites": [["Ba", "1a", 0, 0, 0], ["Sb", "2i", 0.4023, 0.3105, 0.7181], ["F", "2i", 0.1253, 0.4637, 0.8501], ["F", "2i", 0.1724, 0.9657, 0.7027], ["F", "2i", 0.2405, 0.4017, 0.547], ["F", "2i", 0.3116, 0.8524, 0.3812], ["F", "2i", 0.3781, 0.336, 0.2176], ["F", "2i", 0.4593, 0.7797, 0.092]], "relaxed_in": "r²SCAN+rVV10", "before_relaxation": {"source": "a calculated one from the Materials Project", "space_group": "P1", "cell": {"a": 5.521, "b": 5.602, "c": 9.396, "alpha": 75.54, "beta": 80.2, "gamma": 60.51}, "sites": [["Ba", "1a", 0, 0, 0], ["Sb", "1a", 0.3281, 0.271, 0.2291], ["Sb", "1a", 0.3458, 0.4852, 0.6665], ["F", "1a", 0.0134, 0.7571, 0.5809], ["F", "1a", 0.1248, 0.3728, 0.8248], ["F", "1a", 0.1663, 0.0965, 0.3751], ["F", "1a", 0.2038, 0.6027, 0.2972], ["F", "1a", 0.3032, 0.7431, 0.7831], ["F", "1a", 0.3864, 0.2101, 0.5712], ["F", "1a", 0.447, 0.9872, 0.1124], ["F", "1a", 0.4757, 0.4489, 0.0584], ["F", "1a", 0.5877, 0.5801, 0.5302], ["F", "1a", 0.6541, 0.21, 0.7856], ["F", "1a", 0.6958, 0.0809, 0.2889], ["F", "1a", 0.9954, 0.4591, 0.1203]]}}, "values": {"formation_energy_eV_per_atom": -2.937, "energy_above_hull_meV_per_atom": 0, "cohesive_energy_eV_per_atom": 4.17, "band_gap_eV": 5.88, "gap_is_direct": true, "least_direct_gap_eV": 5.88, "density_g_per_cm3": 4.86, "volume_Å3_per_atom": 13.86, "magnetic_order": "none", "formation_energy_with_spin_orbit_eV_per_atom": -2.931, "band_gap_with_spin_orbit_eV": 5.88, "least_direct_gap_with_spin_orbit_eV": 5.88, "dimensions_of_bonding": 2, "is_polar": false, "nearest_neighbours_Å": {"Sb–F": 1.85, "Ba–F": 2.76}, "neighbours": {"Ba": "12 F at 2.76 to 2.95 Å [BaF₁₂ cuboctahedron]", "Sb": "6 F at 1.85 to 1.95 Å [SbF₆ octahedron, angles 83 to 97°]", "F1 and F6": "1 Sb at 1.95 Å and 2 Ba at 2.79 to 2.95 Å", "F2 and F5": "1 Sb at 1.90 Å and 1 Ba at 2.76 to 2.77 Å", "F3 and F4": "1 Sb at 1.85 to 1.86 Å"}, "shortest_distances_of_other_pairs_Å": {"Ba–Sb": 3.7}, "lowest_mixture_of_other_formulas": [{"formula": "BaSbF7", "space_group": "P-1", "share_of_atoms": 0.6, "formation_energy_eV_per_atom": -3.183, "structure_is_by_analogy": true}, {"formula": "SbF5", "space_group": "I4/m", "share_of_atoms": 0.4, "formation_energy_eV_per_atom": -2.438, "structure_is_by_analogy": true}], "energy_above_that_mixture_meV_per_atom": -52}, "notes_on_the_results": {"notes": ["The crystal's relaxation began in space group P1 with 15 atoms in the primitive cell, and ended within 0.03 Å of the higher symmetry of space group P-1.", "Through its 12 F, Ba shares faces with 2 Sb, edges with 4 Ba, and corners with 6 Sb. Through its 6 F, Sb shares a face with 1 Ba, and corners with 3 Ba.", "The strongest bonds, judged by their lengths, form layers, and the shortest contact between those is F–F at 2.79 Å.", "Another structure of this formula, one from the Materials Project in space group P1, lies 40 meV per atom above the crystal.", "The relaxed crystal is itself among the listed phases, one from our own calculations.", "No moments survive from a start with parallel spins.", "The band gap is direct, at Γ."]}, "run_times": {"relaxation_and_ground_state": ["The learned potential PET-MAD, first guess at the structure, which DFT may not use (15 atoms): 18 s on 4 vCPUs (Intel Xeon).", "r²SCAN+rVV10 single point, 2 runs (15 atoms, 40 k-points, spin-polarised): 12 s each on 16 vCPUs (AMD EPYC).", "r²SCAN+rVV10 single point (15 atoms, 32 k-points): 5 s on 4 vCPUs (AMD EPYC).", "r²SCAN+rVV10 relaxation, 7 runs (15 atoms): from 8 s (48 k-points, 4 steps) to 16 s (24 k-points, 10 steps) on 16 vCPUs (AMD EPYC), summing to 86 s.", "r²SCAN+rVV10 single point with band energies, 2 runs (15 atoms, 48 k-points): 6 s (bands at 37 k-points) and 16 s (bands at 184 k-points) on 16 vCPUs (AMD EPYC).", "r²SCAN+rVV10+SOC single point with band energies (15 atoms, 32 k-points, bands at 13 k-points): 23 s on 16 vCPUs (AMD EPYC).", "Together these used 43 vCPU-minutes."]}}